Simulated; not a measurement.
{"formula": "Pd3In8Ga", "space_group": "Pm-3m", "property": "optical response and colour of a metal", "method": {"name": "r²SCAN", "program": "dft", "known_error": "In our tests on 21 metals, its reflectance near 633 nm missed the measured one by 4 percentage points in the median, but by 19 to 28 in copper, TiN and AuAl₂, and in an earlier test by 38 in VN."}, "notes": ["The spectrum is that of independent particles, without local fields or spin–orbit coupling. The free electrons' damping isn't calculated, but taken as 0.1 eV. The transitions between bands are smeared by 0.1 eV, and their lifetimes, which would smooth peaks and dips, are left out.", "A reflectance is a flat surface's at normal incidence, and the colour is that of its mirror reflection in daylight. They and ε are means over polarisations. The film is free-standing and has that mean ε, and the sunlight is AM1.5G. The sphere is far smaller than the wavelength, and a value for a range is a mean over photon energy. The dip is the lowest clear local minimum from 390 to 750 nm, and its place is only rough.", "The lowest plasmon is taken as the first energy at which ε₁ rises through zero with an ε₂ under 2, or under 5 if that zero is sharp. The strongest peak of energy loss can lie far higher. Over 8 eV ε₁ often grazes zero, so the plasmon can be many eV wide, and another zero could have counted. Its energy hasn't been tested against measurement."], "structure": {"cell": {"a": 6.445}, "sites": [["Pd", "3c", 0, 0.5, 0.5], ["In", "8g", 0.2543, 0.2543, 0.2543], ["Ga", "1a", 0, 0, 0]], "relaxed_in": "r²SCAN", "starting_structure": "a guess, made by putting other elements into another crystal's structure, and relaxing or resizing it with learned potentials"}, "values": {"unscreened_plasma_energy_of_free_electrons_eV": 6.03, "lowest_plasmon_eV": 11.97, "interband_onset_eV": null, "reflectance_percent": {"450 nm": 75, "550 nm": 73, "633 nm": 71, "650 nm": 70}, "permittivity_at_633_nm": {"ε1": -16, "ε2": 27}, "dip_in_reflectance": {"wavelength_nm": 720, "reflectance_percent": 66}, "interband_ε2": {"0.5 eV": 117, "0.75 eV": 84, "1 eV": 40, "1.25 eV": 26, "1.5 eV": 21, "2 eV": 25, "3 eV": 7.8, "5 eV": 4.2}, "plasmonic_quality_−ε1/ε2_at_633_nm": 0.6, "colour_CIELAB": {"L*": 88, "a*": 0, "b*": -2, "C*": 2}, "sunlight_absorbed_by_an_opaque_piece_percent": 24, "daylight_through_a_10_nm_film_percent": 17, "absorption_of_a_small_sphere_in_water_um2_per_um3": {"400 to 700 nm": 11, "700 to 1350 nm": 3.6}, "mean_interband_ε2_from_800_to_2500_nm": 55}, "ground_state": {"method": "r²SCAN", "program": "dft", "energy_above_hull_meV_per_atom": 0, "magnetic_order": "none"}, "notes_on_the_results": {"notes": ["With the transitions between bands, the lowest plasmon lies at 11.97 eV, where the mean ε₁ rises through zero and ε₂, with the free electrons' part, is 0.76.", "Up to 8 eV, the mean ε₂ of the transitions between bands has a local peak of 29 at 1.8 eV. It is already over 1 at 0.3 eV, the lowest energy that is looked at, so no onset is given. A clear window, in which it stays under 1 just above the plasmon, is looked for only where the plasmon lies under 5 eV.", "The absorption of a small sphere of it in water has no strong, clear peak between 0.5 and 5 eV, but rises to 125 μm² per μm³ by 5 eV. The sphere's plasmon needs ε₁ near −3.5 and a small ε₂."]}, "run_times": {"this_property": ["r²SCAN single point with independent-particle optics (12 atoms, 256 k-points, 179 bands, k·p interpolation between the k-points): 93 s on 4 vCPUs (AMD EPYC)."]}}